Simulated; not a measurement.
{"formula": "Cs2RbMg2Br7", "space_group": "I4/mmm", "property": "Bader charges", "method": {"name": "r²SCAN+rVV10, with Bader's analysis of the density", "program": "our DFT code", "known_error": "In our tests on over 100 crystals, our DFT code's and VASP's mean charges of an element differed by 0.01 e in the median, and by about 0.3 e at most, in perchlorates, where our DFT code's match a calculation with all the electrons."}, "notes": ["A Bader charge is not an oxidation state: in a salt it's usually smaller, and in an alloy it also counts how the atoms share the space.", "Our own script averages the atoms' charges, and gives any maximum of the density on a bond between two like atoms of a non-metal or metalloid to those atoms.", "The remaining notes are on the crystal's structure and ground state.", "The gap of a halide in r²SCAN+rVV10 is typically 25 to 35% too narrow, by our tests."], "structure": {"cell": {"a": 5.327, "c": 28.028}, "sites": [["Cs", "4e", 0, 0, 0.1816], ["Rb", "2a", 0, 0, 0], ["Mg", "4e", 0, 0, 0.404], ["Br", "2b", 0, 0, 0.5], ["Br", "4e", 0, 0, 0.31], ["Br", "8g", 0, 0.5, 0.0916]], "relaxed_in": "r²SCAN+rVV10", "starting_structure": "a calculated one from the Alexandria database"}, "values": {"mean_charges_e": {"Cs": 0.85, "Rb": 0.87, "Mg": 1.72, "Br": -0.86}, "mean_basin_volumes_Å3": {"Cs": 38.5, "Rb": 28.6, "Mg": 5.9, "Br": 38.8}}, "ground_state": {"method": "r²SCAN+rVV10", "program": "our DFT code", "energy_above_hull_meV_per_atom": 27, "magnetic_order": "none"}, "notes_on_the_results": {"notes": ["The basins leave out 2% of the cell, where the density is under 0.001 electrons per bohr³."]}, "run_times": {"this_property": ["Our DFT code, r²SCAN+rVV10 single point with Bader charges (12 atoms, 100 k-points): 36 s on 4 vCPUs (Intel Xeon)."]}}